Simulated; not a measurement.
{"formula": "Pr2Ti2O5S2", "space_group": "I4/mmm", "property": "phonon spectrum", "method": {"name": "harmonic phonons by finite displacements in r²SCAN", "program": "Our DFT code for the forces and phonopy 4.13 for the interpolation, with our own scripts for the force constants and sums", "known_error": "In our tests of r²SCAN on insulators without moments, the highest optical frequency at Γ, without any longitudinal shift, was typically 1.3% from the measured one (91 crystals) and the entropy at 298 K 1.2% (62), with nine in ten within about 6 and 4%, but one soft polar mode was 30% too low."}, "notes": ["The force constants are from frozen waves at 10 distinct wavevectors, on a superlattice that is at least 10 Å across.", "The LO–TO splitting is from Born charges and ε∞ found by perturbation theory in our DFT code with r²SCAN.", "The optical frequencies at Γ are without the shift of the longitudinal modes.", "The sums over the modes are given whether or not the crystal survives to each temperature, and leave out anharmonicity and thermal expansion.", "The sums also lack the part of the 4f electrons that are held in the core.", "An instability between the calculated wavevectors could be missed, as could a weak one to a uniform strain.", "The Debye temperature is that of a Debye spectrum with the same mean frequency, and can lie far from the usual one, which rests on the sound waves.", "The dispersion's lines are in the reciprocal axes of the conventional cell, and run from Γ up to the wave that doubles the primitive cell. At ζ = 0 the longitudinal modes have their shift for that direction.", "Wavevectors q are in the reciprocal axes of the conventional cell.", "Our tests of these vibrations against measurement had no crystal with a partly filled 4f shell in the core.", "The remaining notes are on the crystal's structure and ground state.", "Pr is calculated as trivalent, with its 4f electrons held in the core, so their moment and levels are left out. Its PAW file is pslibrary's, regenerated with an added f projector that was set by agreement with VASP.", "Pr's filled 4f level can really lie above the anions' bands, and narrow the gap greatly.", "The gap in r²SCAN is typically 20 to 30% too narrow, by our tests."], "caution": "Some of these results are doubtful; see the notes after them.", "structure": {"cell": {"a": 3.866, "c": 23.421}, "sites": [["Pr", "4e", 0, 0, 0.3351], ["Ti", "4e", 0, 0, 0.0765], ["O", "2a", 0, 0, 0], ["O", "8g", 0, 0.5, 0.0949], ["S", "4e", 0, 0, 0.2029]], "relaxed_in": "r²SCAN", "starting_structure": "a measured one from the Crystallography Open Database"}, "values": {"has_imaginary_modes": false, "highest_frequency_cm-1": 1027, "optical_frequencies_at_gamma_cm-1": [46, 46, 62, 62, 63, 63, 119, 166, 194, 194, 210, 212, 212, 238, 238, 254, 254, 268, 274, 274, 295, 307, 355, 431, 470, 470, 472, 472, 574, 889], "highest_longitudinal_frequency_at_gamma_cm-1": 1027, "frequencies_at_zone_boundary_cm-1": {"q = (0, 0, 1)": [31, 31, 37, 37, 62, 62, 62, 62, 71, 84, 188, 193, 193, 213, 213, 238, 238, 254, 254, 268, 274, 274, 282, 295, 308, 356, 470, 470, 472, 472, 494, 574, 1027], "q = (1/2, 0, 1/2)": [38, 62, 91, 99, 118, 135, 135, 166, 173, 189, 212, 218, 230, 253, 256, 267, 277, 310, 316, 322, 361, 365, 375, 380, 380, 383, 384, 467, 482, 483, 521, 667, 836], "q = (1/2, 1/2, 0)": [114, 114, 134, 134, 140, 141, 169, 172, 178, 217, 219, 220, 249, 259, 265, 285, 291, 332, 333, 347, 348, 363, 373, 388, 388, 409, 409, 453, 495, 497, 569, 729, 832]}, "dispersion_cm-1": {"(ζ, 0, 0)": {"ζ = 0": [0, 0, 0, 46, 62, 62, 63, 63, 119, 140, 166, 194, 210, 212, 212, 234, 237, 248, 254, 268, 274, 274, 295, 307, 355, 431, 435, 470, 470, 472, 574, 593, 889], "ζ = 1/2": [39, 61, 91, 99, 118, 135, 135, 164, 176, 187, 212, 220, 228, 253, 255, 269, 276, 310, 316, 323, 361, 365, 375, 380, 380, 383, 384, 467, 481, 483, 521, 667, 836], "ζ = 1": [31, 31, 37, 37, 62, 62, 62, 62, 71, 84, 188, 193, 193, 213, 213, 238, 238, 254, 254, 268, 274, 274, 282, 295, 308, 356, 470, 470, 472, 472, 494, 574, 1027]}, "(ζ, ζ, 0)": {"ζ = 0": [0, 0, 0, 46, 62, 62, 63, 63, 119, 140, 166, 194, 210, 212, 212, 234, 237, 248, 254, 268, 274, 274, 295, 307, 355, 431, 435, 470, 470, 472, 574, 593, 889], "ζ = 1/4": [88, 97, 100, 113, 119, 147, 174, 176, 188, 202, 218, 238, 247, 256, 258, 266, 269, 277, 278, 297, 314, 324, 350, 356, 389, 422, 427, 447, 472, 494, 520, 699, 849], "ζ = 1/2": [114, 114, 134, 134, 140, 141, 169, 172, 178, 217, 219, 220, 249, 259, 265, 285, 291, 332, 333, 347, 348, 363, 373, 388, 388, 409, 409, 453, 495, 497, 569, 729, 832]}, "(0, 0, ζ)": {"ζ = 0": [0, 0, 0, 46, 46, 62, 62, 63, 63, 119, 182, 194, 194, 212, 212, 237, 237, 254, 254, 268, 274, 274, 283, 295, 307, 355, 470, 470, 472, 472, 493, 574, 1027], "ζ = 1/2": [18, 18, 40, 44, 44, 62, 62, 63, 63, 107, 185, 193, 193, 213, 213, 237, 237, 254, 254, 268, 274, 274, 282, 295, 307, 356, 470, 470, 472, 472, 493, 574, 1027], "ζ = 1": [31, 31, 37, 37, 62, 62, 62, 62, 71, 84, 188, 193, 193, 213, 213, 238, 238, 254, 254, 268, 274, 274, 282, 295, 308, 356, 470, 470, 472, 472, 494, 574, 1027]}}, "density_of_states": {"bin_width_cm-1": 100, "percent_of_modes": [8, 22, 28, 19, 14, 3, 2, 1, 3, 0, 0]}, "mean_frequency_cm-1": 302, "mean_frequency_by_element_cm-1": {"Pr": 141, "Ti": 295, "O": 390, "S": 251}, "debye_temperature_of_the_mean_frequency_K": 579, "widest_gap_cm-1": 103, "branch_groups": [{"branches": 32, "range_cm-1": [0, 729], "kinetic_energy_percent": {"O": 44, "Pr": 19, "S": 19, "Ti": 19}}, {"branches": 1, "range_cm-1": [832, 1027], "kinetic_energy_percent": {"O": 92}}], "zero_point_energy_meV_per_atom": 56.2, "vibrational_free_energy_meV_per_atom": {"50 K": 56, "100 K": 54, "200 K": 44, "298 K": 25, "600 K": -71, "1000 K": -255}, "vibrational_entropy_J_per_K_mol_atoms": {"50 K": 1.3, "100 K": 5.4, "200 K": 14.6, "298 K": 22.2, "600 K": 37.8, "1000 K": 50.1}, "isochoric_heat_capacity_J_per_K_mol_atoms": {"50 K": 3.2, "100 K": 9.3, "200 K": 17.1, "298 K": 20.5, "600 K": 23.6, "1000 K": 24.4}, "isochoric_specific_heat_at_298_K_J_per_g_K": 0.432, "mean_on_site_force_constant_N_per_m": {"Pr": 202, "Ti": 318, "O": 173, "S": 127}, "rms_displacement_along_one_axis_at_298_K_Å": null, "rms_displacement_along_one_axis_at_0_K_Å": null, "rms_displacement_by_axis_at_298_K_Å": null}, "ground_state": {"method": "r²SCAN", "program": "our DFT code", "energy_above_hull_meV_per_atom": 0, "magnetic_order_without_4f_moments": "none"}, "notes_on_the_results": {"notes": ["No mode is imaginary at the wavevectors that were calculated. Between them the interpolation dips to 13i cm⁻¹ in a few modes, which is probably its own error.", "The zone's boundary is listed only where a wave doubles the cell. The softest mode there has 65% of its kinetic energy on Pr, 20% on O and 16% on S, and moves the atoms mostly perpendicular to c. O moves furthest.", "The displacements are unsettled and may be far off, and the sums at 50 to 200 K are less sure than the rest, since they rest on the longest waves, which the interpolation makes too soft."]}, "run_times": {"this_property": ["Our DFT code, r²SCAN single point (11 atoms, 256 k-points): 15 s on 4 vCPUs (AMD EPYC).", "Our DFT code, r²SCAN single point, 67 runs: from 12 s (11 atoms, 256 k-points) to 77 s (44 atoms, 64 k-points) on 16 vCPUs (AMD EPYC), summing to 49 min.", "Our DFT code, r²SCAN DFPT permittivity and Born charges with their ground state (11 atoms, 128 k-points, 512-point k-mesh for the field's response in a reduced basis, 1,536-point k-mesh for the sum of the electric susceptibility): 4.0 min on 16 vCPUs (AMD EPYC).", "phonopy, phonon spectrum and thermal properties from given force constants (11 atoms): 3 s on 4 vCPUs (AMD EPYC).", "phonopy, phonon density of states from given force constants (11 atoms): 3 s on 4 vCPUs (AMD EPYC).", "phonopy, phonon dispersion from given force constants (11 atoms): 2 s on 4 vCPUs (AMD EPYC).", "Together these used 14 vCPU-hours."]}}